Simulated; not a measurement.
{"formula": "Ca2Al2O5", "space_group": "Ima2", "property": "point defect", "of": {"defect": "Si on Al's site", "site": ["Al", "4b", 0.25, 0.5744, 0.0427]}, "method": {"name": "r²SCAN supercell at one k-point, searched from several starting structures in PBEsol, corrected for its size, and set against HSE06's band edges, with the energies of the states that are stable or nearly so from a larger supercell of 216 atoms", "program": "VASP 6.6.1, with our DFT code for the band edges and the permittivity, and pydefect 0.10.1 for the correction", "known_error": "Twenty donors' levels were 0.15 eV from measured ones on average, but the seven deeper than 0.1 eV were 0.4 off and the worst 1.4; formation energies were 0.5 eV off for Schottky and Frenkel pairs, nearly all in halides, and a like calculation of neutral oxygen vacancies was 0.8 eV off; those tests had no larger supercell."}, "notes": ["Only the nearest neighbours are listed, so longer bonds may be left out. An element's sites are numbered in the order in which the structure lists them. HSE06 often makes so wide a gap too narrow, by a few tenths of an eV or, in the widest, by over 2 eV, so levels may lie further from one edge or both than is given, and one just inside the true gap may be missed. The edges' error also passes into the formation energies of charged states, and of those with a shallow or localised carrier.", "The remaining notes are on the crystal's structure and ground state.", "The measured crystal that matches it was made under high pressure, and may be only metastable at normal pressure.", "The gap in r²SCAN is typically 20 to 30% too narrow, by our tests."], "caution": "Some of these results are doubtful; see the notes after them.", "values": {"host_band_gap_eV": 5.3, "stable_charges": null, "transition_levels": [{"charges": "+1/0", "above_valence_band_eV": null, "below_conduction_band_eV": null}], "formation_energy_with_fermi_level_at_valence_band_top_eV": {"+1": -2.73, "0": null}, "formation_energy_with_fermi_level_in_mid_gap_eV": -0.08, "growth_for_these_energies": {"favours_the_defect": "most", "chemical_potentials_from_elements_at_0_K_eV": {"Si": 0.0, "Al": -0.65}, "in_equilibrium_with": ["elemental Si", "solid Ca₅Al₆O₁₄ from the Materials Project", "solid Ca₂SiO₄ from the Materials Project"]}}, "structure": {"cell": {"a": 14.374, "b": 5.404, "c": 5.228}, "sites": [["Ca", "8c", 0.1074, 0.0245, 0], ["Al", "4a", 0, 0, 0.4936], ["Al", "4b", 0.25, 0.5744, 0.0427], ["O", "4b", 0.25, 0.6365, 0.3791], ["O", "8c", 0.0104, 0.7477, 0.2447], ["O", "8c", 0.1412, 0.0562, 0.4792]], "relaxed_in": "r²SCAN", "starting_structure": "a measured one from the Crystallography Open Database"}, "ground_state": {"method": "r²SCAN", "program": "our DFT code", "energy_above_hull_meV_per_atom": 0, "magnetic_order": "none"}, "notes_on_the_results": {"notes": ["Charges from +1 to −1 were calculated, in a supercell of 90 atoms whose images lie 11.0 Å apart. There, at one mean-value k-point, away from Γ, VASP relaxed 28 defect structures with PBEsol, and then, with r²SCAN, the best at each charge that the defect held. A relaxation stops, often at its first step in the second functional, once it is predicted to gain under 4 meV more in the first or 8 meV in the second, and that gain is counted. One that runs out of steps may have up to 50 meV left. The size correction (after Kumagai and Oba) uses a static permittivity of 9.8 to 14.3 by axis. Each of two sites of Al had its own search through the charges. The numbers here are for the site Al2, on which the defect costs least in PBEsol at a charge of +1.", "Aligned by the mean electrostatic potential, HSE06's valence-band top lies 0.80 eV below r²SCAN's, and its conduction-band bottom 0.18 eV above r²SCAN's, whose gap is 4.33 eV with the supercell's settings. Unless it is said below, a deep level stays put while those edges move, so its depth changes by that edge's shift.", "With r²SCAN, VASP also relaxed the states that are stable or nearly so in a larger supercell, of 216 atoms whose images lie 14.4 Å apart, and corrected them likewise. That changed their energies by +0.02 eV at +1 and +0.06 eV at −1. The results include those changes, while the structures and any other state's energy are the first cell's. Counting from the valence-band top, the first cell alone gave (+1/−1) unsettled at 4.47 eV.", "The level (+1/0) isn't settled: at a charge of 0, the search for a trapped electron found only one that has at most a quarter of its orbital on any one atom, and whose depth this method can't give. Such a carrier can still be a small polaron that one atom shares with its neighbours. By r²SCAN or r²SCAN+rVV10, with the self-interaction taken out, most that we examined had over two thirds of their orbital on seven atoms.", "At a charge of +1, it has 4 O at 1.61 to 1.67 Å, where Al had 4 O at 1.75 to 1.79 Å. At a charge of −1, it has 3 O at 1.68 to 1.72 Å, where Al had 4 O at 1.75 to 1.79 Å (of which 1 O is now 3.08 Å away), and one O atom has moved 1.4 Å away from the defect's site.", "The levels on the other site are only for information, and are from r²SCAN's energies in the first supercell, counted from HSE06's valence-band top. On Al1 it costs 1.06 eV more in mid-gap, and has (+1/−1) unsettled at 4.71 eV. So a lower state on another site may have been missed.", "These further numbers aren't settled. A state at a charge of 0 isn't counted, since a carrier might trap itself more deeply. If it is counted, then by r²SCAN's own states, at +1, 0 and −1, (+1/0) lies 0.50 eV inside the conduction band. At a charge of 0 the search for a trapped electron found one that is bound by 0.94 eV, but only 19% of it lies on its leading atom. The distortion that traps the electron costs 1.93 eV, so that its light would peak at 2.43 eV.", "At a charge of −1, but for the move of the conduction-band bottom to HSE06's, electrons are bound hardly more deeply than in the perfect crystal, if at all, and may lie on the host. So that charge isn't counted. Whether a charge more negative than 0 is stable isn't known, since that turns on an energy that this method can't give.", "These numbers aren't settled, and are only for information. The charges that came out stable are +1 and −1. With the Fermi level at the valence-band top, the formation energy came out at 2.52 eV or less at a charge of 0 and 6.25 eV at −1. A bound isn't a run's energy, but that of the next charge with a weakly bound carrier added. Counted from the valence-band top, the runs put the level (+1/−1) at 4.49 eV.", "O₂ is taken as no richer than at 1000 K and 1 bar, and all else is at 0 K. With the Fermi level less than 2.73 eV above the valence-band top its energy is below zero, so it would form until it had pushed the Fermi level back."]}, "run_times": {"this_property": ["Our DFT code, r²SCAN single point (18 atoms, 72 k-points): 12 s on 4 vCPUs (AMD EPYC).", "Our DFT code, HSE06 single point with band energies (18 atoms, 32 k-points, bands at 2 k-points): 44 s on 16 vCPUs (AMD EPYC).", "Our DFT code, r²SCAN single point with band energies (18 atoms, 128 k-points, bands at 4 k-points): 16 s on 4 vCPUs (AMD EPYC).", "Our DFT code, r²SCAN DFPT Γ-point phonons, permittivity and Born charges with their ground state (18 atoms, 72 k-points, further k-points of its own for the field's response): 36 s on 16 vCPUs (AMD EPYC).", "pydefect, finite-size charge corrections, 43 runs: 2 to 4 s each on 4 vCPUs, summing to 2.0 min.", "Its runs, timed or not, include those on the perfect crystal, and any on an element, but not those behind its hull of competing phases."]}}